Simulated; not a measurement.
{"material": "Eu on CdS(0001)", "family": "semiconductors under one contact", "design": {"semiconductor": "CdS", "face": "(0001)", "contact": "Eu"}, "name": "Eu on CdS(0001)", "semiconductor": "CdS", "semiconductor_face": "(0001)", "contact": "Eu", "contact_structure": "bcc", "contact_space_group": "Im-3m", "spin": "collinear, started from parallel moments", "terminating_element": null, "segregated_element": null, "method": "Periodic cells of alternating semiconductor and contact, each with two interfaces and its own orientation of the contact, which takes the strain. The learned potential PET-MAD chose each cell's endings and arrangement. Our DFT code then relaxed all but the semiconductor's middle in r²SCAN (PAW, 480 eV). A barrier joins r²SCAN's Fermi level to the bulk's HSE06 band edges through the electrostatic potential in that middle, with spin–orbit coupling in the valence edge. It is the named face's, and the interface energy is the mean of that face's and the opposite one's. The interface energy is against the bulk semiconductor and the strained contact, whose strain energy is r²SCAN's, at the chemical potentials given, which are in the middle of any range that is left free, and against the pure element for any added atoms. What any stress in that crystal adds to their difference is taken out. The comparison with measurements doesn't test that strain energy. The interface energy with no reservoir has each cell at the potentials that favour it least, of those that the two crystals allow. A relaxation has settled once its forces are under 0.12 eV/Å and the next step promises under 0.03 eV, or once they are under 0.35 eV/Å and two steps have gained under 0.03 eV.", "check_against_measurements": {"summary": "The calculated electron barriers were compared with 84 published values, for cleanly laid metals and a few silicides on 16 semiconductors, and their difference between two semiconductors under one contact was 0.42 eV off (root mean square), or 0.38 eV without two partly finished cases. Diamond, SiC, GaN and ZnO were then set aside, as their barriers had been 0.6 to 1.2 eV off in separate checks of changing the contact, and on the other eleven it was 0.30 eV off, against 0.58 eV for predicting none, with barriers that were 0.16 eV too low on average, and nearly 0.4 eV on ZnS, ZnTe and CdTe. The difference between two contacts on one III–V crystal was worse than predicting none, and so was that between two nitrides or other such compounds on Si or Ge. On Ge, counting a later comparison, six of the seven contacts that were calculated under 0.35 eV measure 0.49 to 0.60. The ordered alloys, InAs, GaSb, AlSb, AlP, BP, BAs, BeTe, CdSe, the polar faces of CdS, compound contacts on any of these but Si and Ge, hole barriers, interface energies and the effect of changing the face are unchecked.", "properties": {"electron barrier": {"bar": "missed, with an error in a change of 0.42 eV, against a bar of 0.40 and 1.50 for predicting no change, once two partly finished cases are counted", "least_change_taken_as_resolved": "0.45 eV"}}, "failed": {"a barrier's change between two contacts on one III–V crystal": "an error in a change of 0.22 eV, against a bar of 0.40 and 0.17 for predicting no change", "a barrier's change between two nitrides or other such compounds on Si or Ge": "an error in a change of 0.36 eV, against a bar of 0.40 and 0.26 for predicting no change"}}, "notes": ["on this polar face the barrier is rough, as the potential's slope in the semiconductor's middle is followed in a straight line to the face", "every interface is clean and at 0 K; the search lets the outer 3 to 4 Å of each crystal mix, which for a reactive metal can take up most or all of the contact, as that may be only 11 Å thick", "the search is short and can miss the lowest arrangement, and the barriers have no image lowering or band bending", "the k-mesh is shifted to leave out the zone's centre, so states at a band's very edge aren't sampled; a negative barrier means that the Fermi level lies in the band, and its size is rough", "VASP supplied the band edges' small steps from the k-mesh to the true extrema, and the spin–orbit shift", "the learned potential was given Sr in place of Eu", "the search could add or remove outer atoms, so the element that meets the contact needn't be the one that usually ends this face"], "caution": "Some of these results are doubtful; see the notes after them.", "electron_barrier_eV": -0.24, "hole_barrier_eV": 2.41, "hse06_band_gap_eV": 2.16, "interface_energy_J_per_m2": -5.79, "interface_energy_with_no_reservoir_J_per_m2": -4.78, "values_are": "means over the cells", "cells_without_a_result": 0, "barrier_standard_error_eV": 0.14, "barrier_standard_error_is": "from the 0.14 eV by which such a contact's cells usually scatter", "chemical_potentials_against_the_elements_eV": {"Cd": -0.81, "S": -0.81, "Eu": 0.0}, "cells": [{"contact_face": "(211)", "contact_strains_percent": [-0.5, -6.2], "area_angstrom2": 45.2, "formula": "Cd21Eu14S28", "electron_barrier_eV": -0.24, "hole_barrier_eV": 2.41, "interface_energy_J_per_m2": -5.79, "rough_electron_barrier_at_the_opposite_face_eV": -0.01, "depth_of_the_deepest_atom_whose_bonding_differs_from_the_bulks_angstrom": 6.8, "k_mesh": [4, 4, 1], "largest_force_eV_per_angstrom": 0.058, "relaxation_settled": true, "thickest_mixed_layer_angstrom": 6.2, "contact_atoms": 14, "contact_atoms_over_3.6_angstrom_from_the_semiconductors": 0, "structure_from_the_learned_potential": {"lattice_angstrom": [[0.0, 7.223, 0.0], [-6.256, -3.612, 0.0], [-1.562, 1.208, 39.766]], "species": ["S", "S", "S", "Eu", "Eu", "S", "S", "Eu", "Cd", "Eu", "Cd", "Cd", "S", "S", "S", "Cd", "Cd", "Cd", "S", "S", "S", "Cd", "Cd", "Cd", "S", "S", "S", "Cd", "Cd", "Cd", "S", "S", "S", "Cd", "Cd", "Cd", "S", "S", "S", "Cd", "Cd", "Cd", "Cd", "Cd", "S", "S", "Cd", "Eu", "S", "S", "Eu", "S", "Eu", "Eu", "S", "S", "S", "Eu", "Eu", "Eu", "Eu", "Eu", "Eu"], "cartesian_positions_angstrom": [[-5.19, 0.69, -18.356], [-3.013, 4.1, -18.286], [-0.836, 0.647, -16.489], [-0.815, 3.59, -16.202], [-4.552, 2.79, -16.112], [-2.793, 4.089, -14.177], [-5.16, 0.722, -14.192], [-2.409, -0.15, -14.076], [-4.844, -2.38, -12.692], [-0.78, 3.937, -11.905], [-0.736, 0.314, -11.243], [-3.338, -0.778, -10.983], [-2.057, 3.633, -9.168], [0.01, 7.203, -8.825], [-4.22, 0.016, -8.763], [-4.059, 2.477, -8.055], [-0.1, 2.413, -8.017], [-2.073, 5.942, -7.991], [-6.256, -1.204, -5.5], [-2.085, 6.019, -5.5], [-4.17, 2.408, -5.5], [-4.17, 0.0, -4.666], [0.0, 0.0, -4.666], [-2.085, 3.612, -4.666], [-4.17, 0.0, -2.112], [0.0, 0.0, -2.112], [-2.085, 3.612, -2.112], [-6.256, -1.204, -1.277], [-2.085, 6.019, -1.277], [-4.17, 2.408, -1.277], [-6.256, -1.204, 1.277], [-2.085, 6.019, 1.277], [-4.17, 2.408, 1.277], [-4.17, 0.0, 2.112], [0.0, 0.0, 2.112], [-2.085, 3.612, 2.112], [-4.17, 0.0, 4.666], [0.0, 0.0, 4.666], [-2.085, 3.612, 4.666], [-6.256, -1.204, 5.5], [-2.085, 6.019, 5.5], [-4.17, 2.408, 5.5], [-5.063, -1.132, 8.159], [-1.536, 3.359, 7.769], [-1.447, 5.908, 7.974], [-3.694, 1.97, 8.099], [-5.526, 3.338, 9.063], [-2.699, -0.067, 10.204], [-0.031, 0.152, 11.457], [-2.472, 4.689, 11.614], [-0.267, 3.01, 11.563], [-4.228, 0.438, 12.845], [-4.018, 3.24, 13.368], [-1.644, -0.629, 13.788], [-1.371, 2.292, 14.373], [-5.238, 2.785, 16.159], [-2.899, -1.126, 16.468], [-2.495, 1.822, 16.957], [0.89, 3.533, 15.404], [-0.747, -1.479, 18.392], [-4.437, -2.469, 18.512], [-0.973, 2.675, 20.73], [-4.071, 0.899, 21.15]]}, "structure_relaxed_in_r2scan": {"lattice_angstrom": [[0.0, 7.223, 0.0], [-6.256, -3.612, 0.0], [-1.515, 1.174, 39.194]], "species": ["S", "S", "S", "Eu", "Eu", "S", "S", "Eu", "Cd", "Eu", "Cd", "Cd", "S", "S", "S", "Cd", "Cd", "Cd", "S", "S", "S", "Cd", "Cd", "Cd", "S", "S", "S", "Cd", "Cd", "Cd", "S", "S", "S", "Cd", "Cd", "Cd", "S", "S", "S", "Cd", "Cd", "Cd", "Cd", "Cd", "S", "S", "Cd", "Eu", "S", "S", "Eu", "S", "Eu", "Eu", "S", "S", "S", "Eu", "Eu", "Eu", "Eu", "Eu", "Eu"], "cartesian_positions_angstrom": [[-5.237, 0.584, -18.092], [-3.147, 4.083, -18.055], [-0.941, 0.582, -16.466], [-0.937, 3.439, -16.116], [-4.737, 2.795, -15.949], [-2.886, 4.04, -14.105], [-5.255, 0.633, -14.216], [-2.516, -0.272, -14.074], [-5.164, -2.204, -12.904], [-0.884, 3.874, -11.975], [-0.769, -0.062, -11.376], [-3.581, -0.834, -11.039], [-1.948, 3.674, -9.149], [0.125, 7.283, -8.917], [-4.068, 0.056, -8.695], [-3.991, 2.531, -8.085], [0.03, 2.464, -8.048], [-1.916, 6.009, -8.032], [-6.256, -1.204, -5.5], [-2.085, 6.019, -5.5], [-4.17, 2.408, -5.5], [-4.17, 0.0, -4.666], [0.0, 0.0, -4.666], [-2.085, 3.612, -4.666], [-4.17, 0.0, -2.112], [0.0, 0.0, -2.112], [-2.085, 3.612, -2.112], [-6.256, -1.204, -1.277], [-2.085, 6.019, -1.277], [-4.17, 2.408, -1.277], [-6.256, -1.204, 1.277], [-2.085, 6.019, 1.277], [-4.17, 2.408, 1.277], [-4.17, 0.0, 2.112], [0.0, 0.0, 2.112], [-2.085, 3.612, 2.112], [-4.17, 0.0, 4.666], [0.0, 0.0, 4.666], [-2.085, 3.612, 4.666], [-6.256, -1.204, 5.5], [-2.085, 6.019, 5.5], [-4.17, 2.408, 5.5], [-5.162, -0.974, 8.33], [-1.608, 3.164, 7.743], [-2.378, 5.605, 7.9], [-3.844, 1.982, 8.327], [-4.44, 4.034, 9.856], [-2.583, -0.148, 10.23], [-0.042, -0.017, 11.696], [-2.45, 4.476, 11.562], [-0.187, 2.816, 11.737], [-4.162, 0.29, 12.9], [-3.988, 3.062, 13.416], [-1.649, -0.62, 13.928], [-1.386, 2.276, 14.45], [-5.223, 2.731, 16.063], [-2.928, -1.058, 16.474], [-2.558, 1.784, 16.997], [0.866, 3.506, 15.491], [-0.761, -1.442, 18.272], [-4.404, -2.589, 18.344], [-1.001, 2.598, 20.24], [-4.134, 0.787, 20.71]]}}], "notes_on_the_results": {"notes": ["in cell 1 the two interfaces together are rich in the semiconductor's anions, as the search could choose among a face's endings and add atoms; a real contact with fewer to draw on could have another barrier", "in cell 1 none of the contact's atoms is clear of the semiconductor's, so the Fermi level is the reacted layer's, which needn't be a metal", "a thin film of so reactive a metal may not keep the strain whose energy is taken out of the interface energy, and that strain energy is worth about 0.04 J/m², or under 1% of the interface energy", "at electron barriers under 0.18 eV the Fermi level is inside r²SCAN's own conduction band, whose electrons may hold the barrier up", "in its cell the two crystals have mixed, so the interface isn't abrupt: the barrier there is that of the mixed layer found, and not of the contact's own crystal and face, and the interface energy includes the heat of that reaction, as far as this thin cell and short search let it go", "the search could add or remove atoms at the chemical potentials given, as if from a reservoir, and the interface energy includes what that gained; had the two crystals been their only source, with pure elements left over, the same cells would give −4.78 J/m², or less if those elements reacted in turn", "in cell 1 the thin contact has sheared, changed its structure or lost its order, as most atoms in its middle have left its crystal's sites, and the interface energy includes what that gained", "the learned potential has this contact's own cell up to 8% from r²SCAN's, so its choice of cells is less sure", "the calculated gap is 0.2 to 0.4 eV narrower than the measured one", "the learned potential has no spin; in r²SCAN the moments were started parallel, and some may have turned over; no other start was tried, though another order may lie lower, and the real crystal may be antiferromagnetic or nonmagnetic"]}, "run_times": ["structure search with the learned potential PET-MAD, 3 runs (63 to 146 atoms): 286 to 685 s each on 16 vCPUs (AMD EPYC, Intel Xeon).", "r²SCAN relaxation in our DFT code (63 atoms): 209 s on 16 vCPUs (AMD EPYC).", "r²SCAN single point in our DFT code (63 atoms): 766 s on 16 vCPUs (AMD EPYC).", "r²SCAN relaxation of the bulk contact, strained and unstrained, in our DFT code (1 atoms): 33 s on 4 vCPUs (AMD EPYC)."]}